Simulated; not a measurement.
{"formula": "Dy2B4C", "space_group": "Immm", "property": "plasma frequency and Fermi velocity", "method": {"name": "r²SCAN", "program": "Our DFT code and BoltzTraP2 26.3.1", "known_error": "In our tests on 28 metals, its plasma frequencies missed the measured ones by 13% in the median and were mostly too high, most of all in the magnets Fe and FeSn, at 1.7 and 2.6 times the measured."}, "notes": ["BoltzTraP2 interpolated the bands from 1031 irreducible k-points. The sums over the Fermi surface are at 300 K, without spin–orbit coupling. The plasma frequency is Drude's, unscreened. All electrons are taken to have one mean free path λ, which isn't calculated. Correlations that make electrons heavier are left out.", "The remaining notes are on the crystal's structure and ground state.", "Dy is calculated as trivalent, with its 4f electrons held in the core, so their moment and levels are left out. Its PAW file is pslibrary's, regenerated with an added f projector that was set by agreement with VASP."], "values": {"plasma_frequency_eV": 4.48, "rms_fermi_velocity_1e5_m_per_s": 6.43, "resistivity_times_mean_free_path_1e-16_ohm_m2": 17.1, "lowest_plasma_frequency_eV": 3.75, "highest_plasma_frequency_eV": 4.98, "resistivity_times_mean_free_path_along_best_axis_1e-16_ohm_m2": 13.8, "resistivity_times_mean_free_path_along_worst_axis_1e-16_ohm_m2": 22.6}, "structure": {"cell": {"a": 3.274, "b": 6.57, "c": 7.534}, "sites": [["Dy", "4i", 0, 0, 0.234], ["B", "4g", 0, 0.3656, 0], ["B", "4h", 0, 0.2734, 0.5], ["C", "2b", 0, 0.5, 0.5]], "relaxed_in": "r²SCAN", "starting_structure": "a calculated one from the Materials Project"}, "ground_state": {"method": "r²SCAN", "program": "our DFT code", "energy_above_hull_meV_per_atom": 0, "magnetic_order_without_4f_moments": "none"}, "notes_on_the_results": {"notes": ["The plasma frequency is 4.98 eV along a, 4.62 along c and 3.75 along b, with a root mean square of 4.48. On their own k-mesh, these sums have 0.22 states per eV and atom at the Fermi level.", "The resistivity times λ is 13.8 × 10⁻¹⁶ Ω m² along a, 17.0 along c and 22.6 along b, with a harmonic mean of 17.1."]}, "run_times": {"this_property": ["Our DFT code, r²SCAN single point with band energies (7 atoms, 576 k-points, bands at 154 k-points): 12 s on 4 vCPUs (AMD EPYC).", "Our DFT code, r²SCAN single point with band energies, 4 runs (7 atoms, 576 k-points): from 7 s (bands at 320 k-points) to 11 s (bands at 1,031 k-points) on 16 vCPUs (AMD EPYC), summing to 34 s.", "BoltzTraP2, band interpolation and Boltzmann transport, 3 runs (7 atoms, 2 bands): from 6 s (154 irreducible k-points) to 8 s (1,031 irreducible k-points) on 4 vCPUs (Intel Xeon), summing to 20 s.", "Together these used 11 vCPU-minutes."]}}